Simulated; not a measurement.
{"formula": "K2ZnSnTe4", "space_group": "I-42m", "property": "Bader charges", "method": {"name": "r²SCAN+rVV10, with Bader's analysis of the density", "program": "our DFT code", "known_error": "In our tests on over 100 crystals, our DFT code's and VASP's mean charges of an element differed by 0.01 e in the median, and by about 0.3 e at most, in perchlorates, where our DFT code's match a calculation with all the electrons."}, "notes": ["A Bader charge is not an oxidation state: in a salt it's usually smaller, and in an alloy it also counts how the atoms share the space.", "Our own script averages the atoms' charges, and gives any maximum of the density on a bond between two like atoms of a non-metal or metalloid to those atoms.", "The values leave out spin–orbit coupling.", "The remaining notes are on the crystal's structure and ground state.", "Without spin–orbit coupling, a narrow gap in r²SCAN+rVV10 of a compound of Sb, Te, Hg or Tl can be too wide as well as too narrow.", "With spin–orbit coupling a gap in r²SCAN+rVV10 is usually too narrow, so it needn't be nearer the real one than the gap without."], "values": {"mean_charges_e": {"K": 0.79, "Zn": 0.6, "Sn": 0.81, "Te": -0.75}, "mean_basin_volumes_Å3": {"K": 21.3, "Zn": 16.7, "Sn": 23.9, "Te": 44.3}}, "structure": {"cell": {"a": 8.568, "c": 7.097}, "sites": [["K", "4c", 0, 0.5, 0], ["Zn", "2a", 0, 0, 0], ["Sn", "2b", 0, 0, 0.5], ["Te", "8i", 0.1721, 0.1721, 0.2429]], "relaxed_in": "r²SCAN+rVV10", "starting_structure": "a calculated one, made by putting other elements into a structure from the Materials Project or the Crystallography Open Database and relaxing it with the learned potential PET-OMat"}, "ground_state": {"method": "r²SCAN+rVV10", "program": "our DFT code", "energy_above_hull_meV_per_atom": 0, "magnetic_order": "none"}, "run_times": {"this_property": ["Our DFT code, r²SCAN+rVV10 single point with Bader charges (8 atoms, 144 k-points): 36 s on 4 vCPUs (Intel Xeon)."]}}